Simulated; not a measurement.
{"formula": "RuAl6", "space_group": "Cmcm", "property": "surface energy and work function", "of": {"face": "(1 1 0)", "termination": "Al, with 2 Al at 0.80 Å beneath it as cut"}, "method": {"name": "r²SCAN on a slab", "program": "dft", "known_error": "In our r²SCAN tests, work functions were 0.2 eV too low on average and up to 0.7 (37 faces of 16 crystals), and five elements' mean surface energies within 21% of measurement; compounds' are untested."}, "notes": ["The surface stress is rough: in our test on one face of a metal, it went from 0.8 to 1.9 N/m with the mesh and the thickness.", "The cut isn't flat, but goes round some atoms.", "The cut breaks 36.1 Al–Al (2.56 to 2.96 Å) and 4.5 Ru–Al (2.56 Å) bonds per nm², for the two new faces together.", "The slab is bare and stoichiometric. A learned potential (PET-OMat) chose its cut and starting positions, from which r²SCAN relaxed it. A reconstruction may have been missed, and no other thickness was tried."], "values": {"surface_energy_J_per_m2": 1.36, "work_function_eV": 4.53, "tensile_surface_stress_averaged_over_directions_N_per_m": 2.6, "outer_atoms_move_out_from_slab_middle_A": {"Al": -0.14}}, "structure": {"cell": {"a": 7.465, "b": 6.505, "c": 8.945}, "sites": [["Ru", "4c", 0, 0.0349, 0.25], ["Al", "8e", 0.1806, 0, 0], ["Al", "8f", 0, 0.3577, 0.0988], ["Al", "8g", 0.1805, 0.7007, 0.25]], "relaxed_in": "r²SCAN", "starting_structure": "a calculated one from the Materials Project", "slab": {"atoms": 42, "thickness_A": 14.7, "surface_cell": {"a": 4.95, "b": 8.94, "gamma": 90.0}}}, "ground_state": {"method": "r²SCAN", "program": "dft", "energy_above_hull_meV_per_atom": 0, "magnetic_order": "none"}, "notes_on_the_results": {"notes": ["Another cut of this face gives 1.4 J/m²."]}, "run_times": {"this_property": ["The learned potential PET-OMat, screening and relaxations of candidate slabs, 3 runs (at most 112 atoms): from 60 s (1 face) to 4.3 min (13 faces) on 16 vCPUs (Intel Xeon), summing to 6.5 min.", "r²SCAN relaxation in a fixed cell, 6 runs (cell with vacuum): from 1.8 min (28 atoms, 64 k-points, 3 steps) to 10 min (56 atoms, 30 k-points, 5 steps) on 16 vCPUs, summing to 32 min.", "r²SCAN single point, 11 runs: from 15 s (14 atoms, 968 k-points) to 1.9 min (56 atoms, 72 k-points, cell with vacuum) on 16 vCPUs, summing to 9.1 min.", "Together these used 13 vCPU-hours.", "These runs were for 6 cuts of its faces together."]}}